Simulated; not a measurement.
{"formula": "InTe", "space_group": "R3m", "property": "Seebeck coefficient against doping and temperature", "of": {"carriers": "holes"}, "method": {"name": "Boltzmann equation at a constant relaxation time, on HSE06's bands with spin–orbit coupling, as our own script fitted them to its levels and r²SCAN's", "program": "The DFT code and BoltzTraP2 26.3.1", "known_error": "In our tests on 16 doped crystals with gaps under 1 eV in r²SCAN, it missed 66 measured coefficients by 20 μV/K in the median, and nine in ten by under 70. Our checks add no k-points between the lines that a note describes, so a value can occasionally be off by several times what they show, above all where many bands cross near an edge, as in a supercell."}, "notes": ["Each mass is that of one parabolic band with as many holes and the same conductivity or Seebeck coefficient. Those are of the holes alone, and count the undoped crystal's own among them.", "The values without an axis are for grains of all orientations side by side.", "While one sign of carrier conducts, the coefficient depends on how the relaxation time changes with energy, and not on its length. The second set of values has scattering in proportion to the density of states, which in doped crystals missed measurements by more, nearly always falling short, and sometimes had the wrong sign.", "The highest power factor is sought among the dopings of 10¹⁷ to 10²¹ per cm³ that give the coefficient the carriers' own sign, and leave the Fermi level within 0.5 eV of the gap.", "Doping only moves the Fermi level in the static crystal's bands, which is crude at 10²¹ per cm³. Phonon drag and polarons are left out, and whether the crystal can be so doped or so heated isn't calculated.", "The remaining notes are on the crystal's structure and ground state.", "Without spin–orbit coupling, a narrow gap in r²SCAN+rVV10 of a compound of Sb, Te, Hg or Tl can be too wide as well as too narrow."], "caution": "Some of these results are doubtful; see the notes after them.", "values": {"net_doping_per_cm3": [1e+18, 1e+19, 1e+20, 1e+21], "seebeck_coefficient_microvolt_per_K": {"300 K": [343, 164, 52, null], "600 K": [444, 253, 100, null], "900 K": [479, 311, 141, null]}, "seebeck_coefficient_with_scattering_by_density_of_states_microvolt_per_K": {"300 K": [284, 109, 23, null], "600 K": [378, 189, 51, null], "900 K": [425, 243, 81, null]}, "seebeck_coefficient_by_axis_microvolt_per_K": {"a": {"300 K": [349, 171, 63, null], "600 K": [460, 270, 118, null], "900 K": [463, 333, 163, null]}, "c": {"300 K": [342, 161, 49, null], "600 K": [440, 248, 93, null], "900 K": [485, 303, 131, null]}}, "conductivity_over_relaxation_time_1e18_per_ohm_m_s": {"300 K": [0.12, 1.2, 8.5, null], "600 K": [0.1, 1.0, 8.1, null], "900 K": [0.093, 0.88, 7.6, null]}, "conductivity_over_relaxation_time_by_axis_1e18_per_ohm_m_s": {"a": {"300 K": [0.041, 0.39, 3.4, null], "600 K": [0.037, 0.37, 3.4, null], "900 K": [0.038, 0.35, 3.4, null]}, "c": {"300 K": [0.29, 2.7, 19, null], "600 K": [0.24, 2.3, 17, null], "900 K": [0.2, 1.9, 16, null]}}, "undoped_seebeck_coefficient_microvolt_per_K": {"600 K": -61, "900 K": -69}, "undoped_seebeck_coefficient_with_scattering_by_density_of_states_microvolt_per_K": {"600 K": 283, "900 K": 206}, "undoped_seebeck_coefficient_by_axis_microvolt_per_K": {"a": {"600 K": -503, "900 K": -375}, "c": {"600 K": 294, "900 K": 200}}, "undoped_conductivity_over_relaxation_time_1e18_per_ohm_m_s": {"600 K": 0.0007, "900 K": 0.025}, "undoped_conductivity_over_relaxation_time_by_axis_1e18_per_ohm_m_s": {"a": {"600 K": 0.00047, "900 K": 0.017}, "c": {"600 K": 0.0012, "900 K": 0.039}}, "undoped_carriers_of_each_sign_per_cm3": {"600 K": 3300000000000000.0, "900 K": 1.3e+17}, "fermi_level_below_the_valence_band_top_eV": {"300 K": [-0.04, 0.04, 0.2, null], "600 K": [-0.14, -0.01, 0.18, null], "900 K": [-0.26, -0.08, 0.15, null]}, "conductivity_mass_in_electron_masses": {"300 K": [0.23, 0.24, 0.33, null], "600 K": [0.27, 0.28, 0.35, null], "900 K": [0.31, 0.32, 0.37, null]}, "seebeck_mass_in_electron_masses": {"300 K": [0.31, 0.32, 0.38, null], "600 K": [0.34, 0.35, 0.39, null], "900 K": [0.37, 0.37, 0.4, null]}, "highest_power_factor_over_relaxation_time_1e10_W_per_m_K2_s": {"300 K": 3.2, "600 K": 8.5, "900 K": 15}, "doping_at_that_power_factor_per_cm3": {"300 K": 2e+19, "600 K": 5e+19, "900 K": 1e+20}, "seebeck_coefficient_at_that_power_factor_microvolt_per_K": {"300 K": 136, "600 K": 138, "900 K": 141}, "gap_of_these_bands_eV": 0.9}, "structure": {"cell": {"a": 4.312, "c": 26.659}, "sites": [["In", "3a", 0, 0, 0], ["In", "3a", 0, 0, 0.1042], ["Te", "3a", 0, 0, 0.2816], ["Te", "3a", 0, 0, 0.4894]], "relaxed_in": "r²SCAN+rVV10", "starting_structure": "a calculated one from the Open Quantum Materials Database"}, "ground_state": {"method": "r²SCAN+rVV10", "program": "dft", "energy_above_hull_meV_per_atom": 0, "magnetic_order": "none"}, "notes_on_the_results": {"notes": ["The bands are r²SCAN's, corrected by a fit to HSE06's own levels at 53 k-points. Near the edges the fit misses a point that is left out of it by about 1 meV, on average.", "The bands have a gap of 0.90 eV, against a gap of 0.65 eV in r²SCAN with spin–orbit coupling.", "Within 0.3 eV of their top, the valence bands have maxima at the zone-boundary point k = (0, 0, 1.5) (one valley). Here k is in the reciprocal axes of the conventional cell. Valleys with a barrier of under 15 meV between them count as one. Where two bands cross, the interpolation can make the crossing look like a valley.", "The sums count the calculated bands' states within 1.2 eV of the band edges, with BoltzTraP2's limit on the Fermi function's argument (fd._FD_XMAX) set to 60. For the second set, our script finds the mean squared velocity at each energy in bins of 0.005 meV, on up to eight randomly shifted k-meshes.", "BoltzTraP2 interpolated the bands from 1,340 k-points that symmetry leaves distinct, and misses further points near the edges by about 1 meV. The crystal's lattice planes lie up to 8.9 Å apart, so each k-point near a band edge was put on a line of 16 across the zone, at right angles to those planes. As a check, the sums were repeated with lines of half as many, and with a Fourier series that is smoother from one line to the next, each time with other random shifts. That changes the given tables of Seebeck coefficients and conductivities by 3% or less, with a coefficient's size taken as at least 86 μV/K and at most 500.", "The undoped crystal's own electrons and holes change the coefficient by 10 μV/K or more up to 10¹⁸ per cm³ at 900 K, and the second set's often at heavier doping and lower temperature too. Those values hang on the gap, and on giving electrons and holes the same relaxation time.", "The undoped values hang on the gap, and the coefficient above all on the assumption that electrons and holes have the same relaxation time. At 600 and 900 K the two sets disagree even in its sign, so the bands alone don't settle it. At 600 K they hold only for a perfect crystal, since a real one's defects can outnumber so few carriers. At 300 K so few carriers cross the gap that they aren't given.", "A null Seebeck coefficient at one doping is where the Fermi level would lie over 0.5 eV beyond the gap, which wasn't calculated."]}, "run_times": {"this_property": ["r²SCAN single point, 2 runs (4 atoms): 6 s (81 k-points) and 9 s (338 k-points) on 4 vCPUs (AMD EPYC).", "r²SCAN single point with band energies, 2 runs (4 atoms, 196 k-points): 8 s (bands at 9 k-points) and 13 s (bands at 88 k-points) on 4 vCPUs (AMD EPYC).", "r²SCAN+SOC single point with band energies, 3 runs (4 atoms, 196 k-points): from 9 s (bands at 42 k-points) to 20 s (bands at 114 k-points) on 16 vCPUs (AMD EPYC), summing to 45 s.", "r²SCAN+SOC single point with band energies, 2 runs (4 atoms, 196 k-points): 13 s (bands at 8 k-points) and 21 s (bands at 27 k-points) on 4 vCPUs (AMD EPYC).", "Gaussian-process model of a hybrid's correction to the bands, 3 runs: 1 s each on 4 vCPUs (Intel Xeon), summing to 3 s.", "HSE06+SOC single point with band energies, 2 runs (4 atoms, 49 k-points, light settings): 89 s (bands at 20 k-points) and 99 s (bands at 25 k-points) on 16 vCPUs (AMD EPYC).", "r²SCAN+SOC single point with band energies, 5 runs (4 atoms, 196 k-points): from 46 s to 50 s (both of those: bands at 221 k-points) on 16 vCPUs (Intel Xeon), summing to 4.0 min.", "BoltzTraP2, band interpolation and Boltzmann transport, 3 runs (4 atoms, 10 bands): from 43 s to 87 s (both of those: 1,340 irreducible k-points) on 4 vCPUs, summing to 3.1 min.", "BoltzTraP2, band interpolation and search for valleys (4 atoms, 10 bands, 243 irreducible k-points): 17 s on 4 vCPUs (AMD EPYC).", "Together these used 2.4 vCPU-hours."]}}